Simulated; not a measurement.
{"formula": "Mg2Si", "space_group": "Fm-3m", "property": "point defect", "of": {"defect": "interstitial Mg"}, "method": {"name": "r²SCAN supercell at one k-point, searched from several starting structures in PBEsol, corrected for its size, and set against HSE06's band edges, with the energies of the states that are stable or nearly so from a larger supercell of 108 atoms", "program": "VASP 6.6.1, with our DFT code for the band edges and the permittivity, and pydefect 0.10.1 for the correction", "known_error": "This sort of defect wasn't checked systematically, but donors' levels deeper than 0.1 eV were 0.4 eV from measured ones on average, and anion vacancies' 0.6 eV; formation energies were 0.5 eV off for Schottky and Frenkel pairs, nearly all in halides, and a like calculation of neutral oxygen vacancies was 0.8 eV off; those tests had no larger supercell."}, "notes": ["Charges from +2 to 0 were calculated, in a supercell of 48 atoms whose images lie 11.0 Å apart. There, at one mean-value k-point, away from Γ, VASP relaxed three defect structures with PBEsol, and then, with r²SCAN, the best at each charge that the defect held. A relaxation stops, often at its first step in the second functional, once it is predicted to gain under 4 meV more in the first or 8 meV in the second, and that gain is counted. One that runs out of steps may have up to 50 meV left. The size correction (after Kumagai and Oba) uses a static permittivity of 19.7.", "Aligned by the mean electrostatic potential, HSE06's valence-band top lies 0.18 eV below r²SCAN's, and its conduction-band bottom 0.06 eV below r²SCAN's, whose gap is 0.45 eV with the supercell's settings. Unless it is said below, a deep level stays put while those edges move, so its depth changes by that edge's shift.", "Only the nearest neighbours are listed, so longer bonds may be left out."], "caution": "Some of these results are doubtful; see the notes after them.", "values": {"host_band_gap_eV": 0.56, "stable_charges": [2, 1, 0], "further_charges_may_be_stable": true, "transition_levels": [{"charges": "+2/+1", "above_valence_band_eV": 0.53, "below_conduction_band_eV": 0.04, "kind": "shallow donor"}, {"charges": "+1/0", "above_valence_band_eV": 0.55, "below_conduction_band_eV": 0.01, "kind": "shallow donor"}], "formation_energy_with_fermi_level_at_valence_band_top_eV": {"+2": 0.31, "+1": 0.84, "0": 1.39}, "formation_energy_with_fermi_level_in_mid_gap_eV": 0.88, "growth_for_these_energies": {"favours_the_defect": "most", "chemical_potentials_from_elements_at_0_K_eV": {"Mg": 0.0}, "in_equilibrium_with": ["elemental Mg"]}, "opposite_growth": {"chemical_potentials_from_elements_at_0_K_eV": {"Mg": -0.3}, "in_equilibrium_with": ["elemental Si"], "adds_to_formation_energy_eV": 0.31}}, "structure": {"cell": {"a": 6.338}, "sites": [["Mg", "8c", 0.25, 0.25, 0.25], ["Si", "4a", 0, 0, 0]], "relaxed_in": "r²SCAN", "starting_structure": "a measured one from the Crystallography Open Database"}, "ground_state": {"method": "r²SCAN", "program": "our DFT code", "energy_above_hull_meV_per_atom": 0, "magnetic_order": "none"}, "notes_on_the_results": {"notes": ["With r²SCAN, VASP also relaxed the states that are stable or nearly so in a larger supercell, of 108 atoms whose images lie 14.2 Å apart, and corrected them likewise. That changed their energies by −0.02 eV at +2. The results include those changes, while the structures and any other state's energy are the first cell's. Counting from the valence-band top, the first cell alone gave (+2/+1) shallow, about 0.039 eV from the conduction-band bottom by a hydrogen-like model; (+1/0) shallow, under 0.01 eV from the conduction-band bottom by a hydrogen-like model.", "The level (+2/+1) is shallow: no deeper state of its electron was found by a search that began in PBEsol, and a hydrogen-like model with a calculated band mass of 0.28 free-electron masses binds it by roughly 0.039 eV. The level (+1/0) is shallow: no deeper state of its electron was found by a search that began in PBEsol, and a hydrogen-like model with a calculated band mass of 0.28 free-electron masses binds it by under 0.01 eV.", "At a charge of +2, it has 8 Mg at 2.89 Å and 6 Si at 3.06 to 3.10 Å.", "No run was made at a negative charge, since the search stops where PBEsol shows no level of the defect's own for more electrons, so such a state isn't ruled out.", "The remaining notes are on the crystal's structure and ground state.", "In r²SCAN, a gap as narrow as this crystal's is often half the real one, or less."]}, "run_times": {"this_property": ["Our DFT code, r²SCAN single point (3 atoms, 5×5×5 k-mesh): 4 s on 4 vCPUs (AMD EPYC).", "Our DFT code, HSE06 single point with band energies (3 atoms, 6×6×6 k-mesh, bands at 1 k-point): 7 s on 16 vCPUs (AMD EPYC).", "Our DFT code, r²SCAN single point with band energies (3 atoms, 7×7×7 k-mesh, bands at 4 k-points): 4 s on 4 vCPUs (AMD EPYC).", "Our DFT code, r²SCAN DFPT Γ-point phonons, permittivity and Born charges with their ground state (3 atoms, 6×6×6 k-mesh, 9×9×9 k-mesh for the density and further k-points of its own for the field's response): 16 s on 4 vCPUs (AMD EPYC).", "pydefect, finite-size charge corrections, 4 runs: 3 s each on 4 vCPUs (AMD EPYC), summing to 12 s.", "Its runs, timed or not, include those on the perfect crystal, and any on an element, but not those behind its hull of competing phases."]}}